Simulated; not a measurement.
{"formula": "Zn0.943Ge0.057Te", "space_group": "F-43m", "property": "random alloy", "of": {"alloy": "Zn1-xGexTe", "x": 0.057}, "method": {"name": "r²SCAN+rVV10 on a special quasirandom cell of 70 atoms, at 0 K and without the entropy of mixing; the gap is HSE06's without spin–orbit coupling, self-consistent on one k-point, plus what a dense mesh adds in the end members, and with degenerate band edges averaged", "program": "The DFT code, and icet 4.0 for the arrangement", "known_error": "In our tests on 14 alloys of tetrahedral semiconductors, the gap (with spin–orbit coupling, where that was calculated) was on average 0.2 eV narrower than the measured one (mostly at low temperature)."}, "notes": ["In our tests two codes' mixing energies differed by up to 1.3 meV per atom, which here would be 0.05 eV in the interaction parameter.", "The cell holds only 2 Ge atoms, so it is a rough stand-in for a random alloy.", "The distances are means over each shared site's 4 nearest atoms.", "The formation energy is relative to hcp Zn, diamond Ge and trigonal Te.", "Our list of phases has no other structure of this formula, so none was compared.", "Coordinates of k are in the reciprocal axes of the conventional cell."], "caution": "Some of these results are doubtful; see the notes after them.", "structure": {"cell": {"a": 6.112}, "sites": [[{"Zn": 0.943, "Ge": 0.057}, "4a", 0, 0, 0], ["Te", "4c", 0.25, 0.25, 0.25]], "relaxed_in": "r²SCAN+rVV10", "starting_structure": "one between the relaxed ZnTe and GeTe, both begun in the structure of ZnTe, which is a measured one from the Crystallography Open Database"}, "values": {"band_gap_eV": 1.75, "band_gap_with_spin_orbit_eV": null, "gap_type": null, "bowing_at_this_x_eV": null, "end_members_gaps_in_this_structure_eV": {"ZnTe": 2.32}, "mixing_energy_meV_per_atom": 10.1, "interaction_parameter_eV_per_shared_site": 0.373, "formation_energy_eV_per_atom": -0.475, "density_g_per_cm3": 5.63, "volume_Å3_per_atom": 28.54, "volume_above_vegards_law_percent": -0.1, "mean_nearest_neighbour_distances_Å": {"Zn–Te": 2.64, "Ge–Te": 2.85}}, "ground_state": {"method": "r²SCAN+rVV10", "program": "dft", "energy_above_hull_meV_per_atom": 32}, "notes_on_the_results": {"notes": ["The valence top has only 6% of its weight near k = (0.11, 0.11, 0.11), unlike an end member's, so the gap counts as neither direct nor indirect. It may be narrower in a larger cell.", "The gap with spin–orbit coupling has no value, since the valence top's levels lie 0.10 eV apart in this cell, and the coupling moves them differently. Taken as it stands, the coupling's change of −0.07 eV would give 1.68 eV.", "The bowing has no value, since GeTe has no gap in this structure.", "Among measured and predicted phases the hull is of ZnTe (F-43m) and GeTe (R-3m), and lies 22 meV per atom below the end members in this structure, from which the mixing energy is taken.", "The structure is the supercell's average, in ZnTe's symmetry, and the atoms lie up to 0.43 Å from its sites. A learned potential took the relaxation's first steps, and DFT finished it."]}, "run_times": {"this_property": ["The learned potential PET-MAD, first guess at the structure, which DFT may not use, 2 runs (2 atoms): 14 to 23 s each on 4 vCPUs.", "r²SCAN+rVV10 single point, 9 runs (2 atoms): from 3 s (6×6×6 k-mesh, spin-polarised) to 7 s (280 k-points) on 4 vCPUs, summing to 42 s.", "r²SCAN+rVV10 relaxation, 7 runs (2 atoms): from 3 s (6×6×6 k-mesh, 4 steps) to 36 s (14×14×14 k-mesh, 4 steps) on 4 vCPUs (AMD EPYC), summing to 79 s.", "r²SCAN+rVV10 relaxation (70 atoms, 2×2×2 k-mesh, 10 steps): 4.7 min on 16 vCPUs (AMD EPYC).", "r²SCAN+rVV10 single point with band energies, 7 runs (2 atoms): from 3 s (6×6×6 k-mesh, bands at 45 k-points) to 7 s (9×9×9 k-mesh, bands at 332 k-points) on 4 vCPUs, summing to 33 s.", "r²SCAN+rVV10 single point with band energies (70 atoms, 1 k-point, bands at 9 k-points): 53 s on 16 vCPUs (AMD EPYC).", "r²SCAN+rVV10+SOC single point with band energies, 3 runs (2 atoms): from 3 s (5×5×5 k-mesh, with a search for the band edges over many further k-points) to 6 s (35 k-points, bands at 7 k-points) on 4 vCPUs, summing to 13 s.", "r²SCAN+rVV10+SOC single point with band energies (70 atoms, 1 k-point, bands at 2 k-points): 1.9 min on 16 vCPUs (AMD EPYC).", "The learned potential PET-MAD, relaxations of the shaken end members, with the choice of their supercell (70 atoms): 4.2 min on 4 vCPUs (AMD EPYC).", "HSE06 single point with band energies, 3 runs (2 atoms, bands at 7 k-points): from 11 s to 22 s (both of those: 6×6×6 k-mesh) on 16 vCPUs (AMD EPYC), summing to 44 s.", "icet and the learned potential PET-MAD, search for a special quasirandom structure, and its relaxation to start DFT from (70 atoms): 30 s on 4 vCPUs (AMD EPYC).", "HSE06 single point with unfolded bands (70 atoms, 1 k-point, bands at 3 k-points): 58 min on 16 vCPUs (AMD EPYC).", "Together these used 18 vCPU-hours.", "Of these, the runs added for a random alloy's supercell (methods run: a learned potential, r²SCAN+rVV10, HSE06, r²SCAN+rVV10+SOC) used 18 vCPU-hours.", "A calculation may also rest on runs that weren't added for it.", "Its runs, timed or not, include those on its pure end members."]}}